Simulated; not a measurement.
{"formula": "InSe", "space_group": "R3m", "property": "point defect", "of": {"defect": "Sb on Se's site", "site": ["Se", "3a", 0, 0, 0.2832]}, "method": {"name": "r²SCAN+rVV10 supercell at one k-point, searched from several starting structures in PBEsol, corrected for its size, and set against HSE06's band edges, with the energies of the states that are stable or nearly so from a larger supercell of 128 atoms", "program": "VASP 6.6.1, with our DFT code for the band edges and the permittivity, and pydefect 0.10.1 for the correction", "known_error": "Twenty-four acceptors' levels were 0.26 eV from measured ones on average, and mostly too deep; formation energies were 0.5 eV off for Schottky and Frenkel pairs, nearly all in halides, and a like calculation of neutral oxygen vacancies was 0.8 eV off; those tests had no larger supercell, with which 21 acceptors' error fell from 0.22 to 0.16 eV."}, "notes": ["Only the nearest neighbours are listed, so longer bonds may be left out. An element's sites are numbered in the order in which the structure lists them."], "caution": "Some of these results are doubtful; see the notes after them.", "values": {"host_band_gap_eV": 1.15, "stable_charges": [0, -1], "transition_levels": [{"charges": "0/-1", "above_valence_band_eV": 0.15, "below_conduction_band_eV": 1.0}], "formation_energy_with_fermi_level_at_valence_band_top_eV": {"0": 1.35, "-1": 1.51}, "formation_energy_with_fermi_level_in_mid_gap_eV": 0.93, "growth_for_these_energies": {"favours_the_defect": "most", "chemical_potentials_from_elements_at_0_K_eV": {"Sb": -0.4, "Se": -1.31}, "in_equilibrium_with": ["solid InSb from the Materials Project"]}, "unpaired_electrons": {"0": 1, "-1": 0}}, "structure": {"cell": {"a": 4.019, "c": 25.252}, "sites": [["In", "3a", 0, 0, 0], ["In", "3a", 0, 0, 0.1103], ["Se", "3a", 0, 0, 0.2832], ["Se", "3a", 0, 0, 0.4938]], "relaxed_in": "r²SCAN+rVV10", "starting_structure": "a calculated one from the Materials Project"}, "ground_state": {"method": "r²SCAN+rVV10", "program": "our DFT code", "energy_above_hull_meV_per_atom": 0, "magnetic_order": "none"}, "notes_on_the_results": {"notes": ["Charges from +1 to −1 were calculated, in a supercell of 48 atoms whose images lie 11.9 Å apart. There, at one mean-value k-point, away from Γ, VASP relaxed 14 defect structures with PBEsol, and then, with r²SCAN+rVV10, the best at each charge that the defect held. A relaxation stops, often at its first step in the second functional, once it is predicted to gain under 4 meV more in the first or 8 meV in the second, and that gain is counted. One that runs out of steps may have up to 50 meV left. The size correction (after Kumagai and Oba) uses a static permittivity of 7.6 to 10.7 by axis. Each of two sites of Se had its own search through the charges. The numbers here are for the site Se1, on which the defect costs least in r²SCAN+rVV10, to within 0.05 eV, at a charge of 0.", "Aligned by the mean electrostatic potential, HSE06's valence-band top lies 0.18 eV below r²SCAN+rVV10's, and its conduction-band bottom 0.18 eV above r²SCAN+rVV10's, whose gap is 0.79 eV with the supercell's settings. Unless it is said below, a deep level stays put while those edges move, so its depth changes by that edge's shift.", "With r²SCAN+rVV10, VASP also relaxed the states that are stable or nearly so in a larger supercell, of 128 atoms whose images lie 16.1 Å apart, and corrected them likewise. That changed their energies by +0.31 eV at +1, +0.12 eV at 0 and +0.01 eV at −1. The results include those changes, while the structures, the relaxation that follows a capture and any other state's energy are the first cell's. Counting from the valence-band top, the first cell alone gave (0/−1) at 0.26 eV. A still larger cell might move (0/−1) by up to as much again, either way.", "At a charge of 0 the hole has a wide orbital made of the band's own states, so that hole's energy is counted from the valence-band top, and moves with it from r²SCAN to HSE06.", "At a charge of −1, it has 3 In at 2.76 Å, where Se had 3 In at 2.64 Å, and lies 0.4 Å off the site. At a charge of 0, with one unpaired electron, it has 3 In at 2.77 Å, where Se had 3 In at 2.64 Å, and lies 0.3 Å off the site.", "The following capture's numbers are only for information, and aren't settled, since a carrier has a wide orbital, which so small a cell confines. At a charge of 0 the defect can capture an electron from the conduction-band bottom, which frees 1.00 eV. The atoms then move, by 2.1 amu^½ Å in mass-weighted distance, and give 0.09 eV to phonons, so the emission peaks at 0.90 eV. Of that relaxation, 0.05 eV is the correction for the cell's size, mostly for the ions' polarisation beyond it. The motion and its forces are only those within the cell. They relax too little within the cell for the phonons' energy to be told from noise, but by a classical estimate the band is 0.16 eV wide at half its height at 300 K. As it came, that energy is 17 meV, for a Huang–Rhys factor of 5.3, which is only for information. The two states' parabolas cross 2.2 eV up, which is the classical barrier to capture without light. Any error in HSE06's gap passes into these energies.", "The levels on the other site are only for information, and are from r²SCAN+rVV10's energies in the first supercell, counted from HSE06's valence-band top. On Se2 it costs 0.02 eV less in mid-gap, and has (0/−1) shallow, about 0.04 eV from the valence-band top by a hydrogen-like model.", "With the Fermi level at the valence-band top, the formation energy is 1.61 eV at a charge of +1. By these runs that charge is never stable, and in a larger cell the defect may not keep it.", "The remaining notes are on the crystal's structure and ground state.", "At its size, the gap in r²SCAN+rVV10 is typically 20 to 40% too narrow, by our tests, and can be under half the real one."]}, "run_times": {"this_property": ["Our DFT code, r²SCAN single point, 2 runs (4 atoms): 4 s (100 k-points) and 9 s (392 k-points) on 4 vCPUs (AMD EPYC).", "Our DFT code, r²SCAN single point with band energies, 3 runs (4 atoms): from 7 s (196 k-points, bands at 4 k-points) to 11 s (242 k-points, bands at 150 k-points) on 4 vCPUs (AMD EPYC), summing to 26 s.", "Our DFT code, HSE06 single point (4 atoms, 196 k-points): 27 s on 16 vCPUs (AMD EPYC).", "Our DFT code, r²SCAN DFPT Γ-point phonons, permittivity and Born charges with their ground state (4 atoms, 242 k-points, further k-points of its own for the field's response): 24 s on 16 vCPUs (AMD EPYC).", "pydefect, finite-size charge corrections, 17 runs: 2 to 3 s each on 4 vCPUs, summing to 41 s.", "Its runs, timed or not, include those on the perfect crystal, and any on an element, but not those behind its hull of competing phases."]}}